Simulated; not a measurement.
{"formula": "Zr2C", "space_group": "R-3m", "property": "optical response and colour of a metal", "method": {"name": "r²SCAN", "program": "dft", "known_error": "In our tests on 21 metals, its reflectance near 633 nm missed the measured one by 4 percentage points in the median, but by 19 to 28 in copper, TiN and AuAl₂, and in an earlier test by 38 in VN."}, "notes": ["The spectrum is that of independent particles, without local fields or spin–orbit coupling. The free electrons' damping isn't calculated, but taken as 0.1 eV. The transitions between bands are smeared by 0.1 eV, and their lifetimes, which would smooth peaks and dips, are left out.", "A reflectance is a flat surface's at normal incidence, and the colour is that of its mirror reflection in daylight. They and ε are means over polarisations. The film is free-standing and has that mean ε, and the sunlight is AM1.5G. The sphere is far smaller than the wavelength, and a value for a range is a mean over photon energy. The dip is the lowest clear local minimum from 390 to 750 nm, and its place is only rough.", "The lowest plasmon is taken as the first energy at which ε₁ rises through zero with an ε₂ under 2, or under 5 if that zero is sharp. The strongest peak of energy loss can lie far higher. Over 8 eV ε₁ often grazes zero, so the plasmon can be many eV wide, and another zero could have counted. Its energy hasn't been tested against measurement."], "structure": {"cell": {"a": 3.339, "c": 16.161}, "sites": [["Zr", "6c", 0, 0, 0.2559], ["C", "3a", 0, 0, 0]], "relaxed_in": "r²SCAN", "starting_structure": "a calculated one from the Alexandria database"}, "values": {"unscreened_plasma_energy_of_free_electrons_eV": 3.92, "least_unscreened_plasma_energy_over_polarisations_eV": 3.02, "polarisation_of_plasmon_and_onset": "across c", "lowest_plasmon_eV": 16.42, "interband_onset_eV": null, "reflectance_percent": {"450 nm": 34, "550 nm": 43, "633 nm": 45, "650 nm": 46}, "permittivity_at_633_nm": {"ε1": 0.1, "ε2": 12}, "dip_in_reflectance": {"wavelength_nm": 460, "reflectance_percent": 34}, "interband_ε2": {"0.5 eV": 24, "0.75 eV": 30, "1 eV": 32, "1.25 eV": 23, "1.5 eV": 21, "2 eV": 12, "3 eV": 8.7, "5 eV": 8.8}, "colour_CIELAB": {"L*": 71, "a*": 1, "b*": 10, "C*": 10}, "sunlight_absorbed_by_an_opaque_piece_percent": 49, "daylight_through_a_10_nm_film_percent": 38, "width_of_hyperbolic_range_eV": 0.0, "absorption_of_a_small_sphere_in_water_um2_per_um3": {"400 to 700 nm": 19, "700 to 1350 nm": 6.9}, "mean_interband_ε2_from_800_to_2500_nm": 27}, "ground_state": {"method": "r²SCAN", "program": "dft", "energy_above_hull_meV_per_atom": 25, "magnetic_order": "none"}, "notes_on_the_results": {"notes": ["The free electrons' plasma energy is 3.92 eV (4.3 across c and 3.0 along c). The plasmon is given for light polarised across c, where the crystal conducts best. That polarisation's ε₁ first rises through zero at 1.93 eV, but with an ε₂ of 11 that is too damped to count as a plasmon. The lowest zero that is sharp, or has little loss, is the plasmon at 16.42 eV.", "Up to 8 eV, the mean ε₂ of the transitions between bands has local peaks of 33 at 0.9 eV and 11 at 4.1 eV. For light polarised across c, the ε₂ of the transitions between bands is already over 1 at 0.3 eV, the lowest energy that is looked at, so no onset is given. A clear window, in which it stays under 1 just above the plasmon, is looked for only where the plasmon lies under 5 eV.", "At 633 nm, by axis, ε is 0.29 + 11i across c and −0.29 + 16i along c. Depending on the polarisation, it reflects 43% across c and 50% along c, a contrast of 7 points.", "The absorption of a small sphere of it in water has no strong, clear peak between 0.5 and 5 eV, but rises to 48 μm² per μm³ by 5 eV. The sphere's plasmon needs ε₁ near −3.5 and a small ε₂.", "From 0.51 eV to 1.54 eV, ε₁ is negative for one polarisation and positive for another, and that is the widest of several such stretches. But to count as hyperbolic it has to be larger in size than ε₂ in both, and no such range is 0.05 eV wide. Within that stretch it comes nearest at 0.58 eV, where ε is −19 + 42i across c and 8.1 + 18i along c.", "The remaining notes are on the crystal's structure and ground state.", "The crystal lies 25 meV per atom above another structure of this formula, one built by analogy with a form of Ti₂C, in space group Fd-3m."]}, "run_times": {"this_property": ["r²SCAN single point with independent-particle optics (3 atoms, 1,323 k-points, 27 empty bands): 2.1 min on 4 vCPUs (AMD EPYC)."]}}